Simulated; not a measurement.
{"formula": "Rb2KVF6", "space_group": "C2/m", "property": "band gap and magnetic moments under pressure", "method": {"name": "r²SCAN+U (U = 1 eV on V), from cells of slightly less and more volume with the shape and atoms relaxed, at 0 K", "program": "dft", "known_error": "In our tests of r²SCAN on nine mostly stiff crystals without moments, the gap's dE/d ln V was on average 1.0 eV from the measured one and its dE/dP 7 meV per GPa, though a soft crystal's error per GPa can be many times that, and those tests say nothing of a magnet's slopes."}, "notes": ["The remaining notes are on the crystal's structure and ground state.", "In our tests on five chlorides and bromides, the gap in r²SCAN with a U was up to 1.5 eV too narrow. We have tested no fluoride, whose gap may be several eV too narrow.", "r²SCAN+U can choose the wrong magnetic order, or give one to a crystal that really has none.", "With a U, an order of the d orbitals can distort a crystal far more than it really does."], "caution": "Some of these results are doubtful; see the notes after them.", "structure": {"cell": {"a": 10.818, "b": 6.192, "c": 6.372, "beta": 125.36}, "sites": [["Rb", "4i", 0.2466, 0, 0.7453], ["K", "2a", 0, 0, 0], ["V", "2d", 0, 0.5, 0.5], ["F", "4i", 0.2843, 0, 0.2267], ["F", "8j", 0.0316, 0.2786, 0.3181]], "relaxed_in": "r²SCAN+U (U = 1 eV on V)", "starting_structure": "a measured one from the Crystallography Open Database"}, "values": {"gap_slope_with_pressure_meV_per_GPa": -10.7, "gap_slope_with_log_volume_eV": 0.44, "least_direct_gap_slope_with_log_volume_eV": 0.34, "log_moment_slope_with_log_volume": 0.02, "hydrostatic_bulk_modulus_GPa": 41.1}, "ground_state": {"method": "r²SCAN+U", "program": "dft", "energy_above_hull_meV_per_atom": 0, "band_gap_eV": 1.85, "magnetic_order": "ferromagnetic", "kind_of_order_is_decided_in_this_method": false}, "notes_on_the_results": {"notes": ["With 2% less and more volume (steps of 0.02 in ln V), and the shape and atoms relaxed, in the same magnetic order, the pressure changes by +0.87 and −0.78 GPa, which is a bulk modulus of 41.1 GPa. Each 1% of volume changes a by 0.33%, b by 0.38% and c by 0.25%, and the angles too.", "The r²SCAN+U gap changes by −9 meV when squeezed and by +9 meV when stretched, so dE/d ln V is 0.44 eV and dE/dP is −10.7 meV per GPa.", "The least direct gap changes by −7 meV when squeezed and by +7 meV when stretched, so its dE/d ln V is 0.34 eV and its dE/dP is −8.2 meV per GPa.", "The integral of the spin density's size, which is 0.21 μB per atom, changes by −0.03% when squeezed and by +0.03% when stretched, so d ln m/d ln V is 0.02. The net moment doesn't change.", "Its elastic constants didn't settle whether the structure is mechanically stable, and these results are for it with its symmetry kept.", "A slope of under 1 eV in the volume is within the method's error, so even its sign is unsure.", "The remaining notes are on the crystal's structure and ground state.", "The crystal's relaxation began in space group Fm-3m with 10 atoms in the primitive cell, and didn't keep that symmetry.", "The magnetic order is undecided, since the lowest states are too close to rank with confidence."]}, "run_times": {"this_property": ["r²SCAN+U relaxation in a fixed cell, 7 runs (10 atoms, 6×6×6 k-mesh, spin-polarised): from 17 s (2 steps) to 47 s (4 steps) on 16 vCPUs (AMD EPYC), summing to 3.0 min.", "r²SCAN+U single point with band energies, 3 runs (10 atoms, 6×6×6 k-mesh, bands at 73 k-points, spin-polarised): 12 to 17 s each on 16 vCPUs (AMD EPYC), summing to 43 s.", "Together these used 59 vCPU-minutes."]}}